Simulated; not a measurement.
{"formula": "Rb(O2)2", "space_group": "Cmce", "property": "a calculation that gave no result", "of": {"calculation": "a sum over the Fermi surface"}, "method": {"name": "a sum over the Fermi surface, for the crystal as relaxed in r²SCAN", "program": "dft"}, "notes": ["The remaining notes are on the crystal's structure and ground state.", "r²SCAN can give a metal moments that are too large, or that the real one lacks, and can choose the wrong order."], "caution": "The crystal's structure or ground state is in some doubt; see the notes after the results.", "structure": {"cell": {"a": 7.799, "b": 6.169, "c": 7.866}, "sites": [["Rb", "4a", 0, 0, 0], ["O", "16g", 0.1935, 0.1525, 0.3078]], "relaxed_in": "r²SCAN", "starting_structure": "a calculated one from the Alexandria database"}, "ground_state": {"method": "r²SCAN", "program": "dft", "energy_above_hull_meV_per_atom": 0, "magnetic_order": "ferromagnetic", "kind_of_order_is_decided_in_this_method": false}, "notes_on_the_results": {"notes": ["The sums over the Fermi surface didn't settle. Its pockets are too small for the densest k-meshes that were used.", "The remaining notes are on the crystal's structure and ground state.", "The crystal's relaxation began in space group P2_1/c with 10 atoms in the primitive cell, and ended within 0.03 Å of the higher symmetry of space group Cmce.", "The magnetic order is undecided, since the lowest states are too close to rank with confidence.", "The crystal's O₂ or O₃ groups have unpaired electrons, which r²SCAN spreads into a band. The superoxides of K, Rb and Cs are really insulators (Kováčik et al., 2012, arXiv:1206.1423), and this crystal may well be one too."]}, "run_times": {"this_calculation": ["r²SCAN single point with band energies, 17 runs (10 atoms, 480 k-points, spin-polarised): from 13 s (bands at 350 k-points) to 1.7 min (bands at 1,692 k-points) on 16 vCPUs, summing to 17 min.", "BoltzTraP2, band interpolation and Boltzmann transport, 4 runs (10 atoms, 6 bands): from 4 s (124 irreducible k-points) to 36 s (2,380 irreducible k-points) on 4 vCPUs (AMD EPYC), summing to 51 s.", "BoltzTraP2, band interpolation and Boltzmann transport, 2 runs (10 atoms, 6 bands): 2.1 min (6,670 irreducible k-points) and 9.2 min (13,536 irreducible k-points) on 32 vCPUs.", "Together these used 11 vCPU-hours."]}}